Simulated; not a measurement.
{"formula": "Au3SbS3", "space_group": "R3c", "property": "Seebeck coefficient against doping and temperature", "of": {"carriers": "holes"}, "method": {"name": "Boltzmann equation at a constant relaxation time, on r²SCAN's bands with spin–orbit coupling", "program": "The DFT code and BoltzTraP2 26.3.1", "known_error": "In our only tests with gaps over 1 eV in r²SCAN, on three oxides and TiCoSb, whose gaps reach 2.2 eV, it fell short of all 14 measured coefficients, typically by a third."}, "notes": ["BoltzTraP2 interpolated the bands from 158 k-points that symmetry leaves distinct, and misses further points near the edges by about 3 meV.", "Each mass is that of one parabolic band with as many holes and the same conductivity or Seebeck coefficient.", "The values without an axis are for grains of all orientations side by side.", "While one sign of carrier conducts, the coefficient depends on how the relaxation time changes with energy, and not on its length. The second set of values has scattering in proportion to the density of states, which in doped crystals missed measurements by more, nearly always falling short, and sometimes had the wrong sign.", "Doping only moves the Fermi level in the static crystal's bands, which is crude at 10²¹ per cm³. Phonon drag and polarons are left out, and whether the crystal can be so doped or so heated isn't calculated.", "The remaining notes are on the crystal's structure and ground state.", "The gap in r²SCAN is typically 20 to 30% too narrow, by our tests."], "caution": "The crystal's structure or ground state is in some doubt; see the notes after the results.", "structure": {"cell": {"a": 10.952, "c": 9.267}, "sites": [["Au", "18b", 0.0628, 0.281, 0], ["Sb", "6a", 0, 0, 0.3147], ["S", "18b", 0.2102, 0.4445, 0.831]], "relaxed_in": "r²SCAN", "starting_structure": "a guess, made by putting other elements into another crystal's structure, and relaxing or resizing it with learned potentials"}, "values": {"net_doping_per_cm3": [1e+18, 1e+19, 1e+20, 1e+21], "seebeck_coefficient_microvolt_per_K": {"300 K": [466, 272, 114, 61], "600 K": [603, 407, 228, 112], "900 K": [693, 499, 308, 150]}, "seebeck_coefficient_with_scattering_by_density_of_states_microvolt_per_K": {"300 K": [402, 209, 42, -21], "600 K": [504, 307, 120, -16], "900 K": [582, 386, 192, 26]}, "seebeck_coefficient_by_axis_microvolt_per_K": {"a": {"300 K": [468, 274, 116, 66], "600 K": [609, 413, 234, 119], "900 K": [701, 507, 316, 157]}, "c": {"300 K": [461, 268, 111, 49], "600 K": [592, 396, 216, 96], "900 K": [678, 485, 293, 135]}}, "conductivity_over_relaxation_time_1e18_per_ohm_m_s": {"300 K": [0.03, 0.3, 2.5, 12], "600 K": [0.019, 0.19, 1.7, 9.6], "900 K": [0.011, 0.11, 1.1, 7.6]}, "conductivity_over_relaxation_time_by_axis_1e18_per_ohm_m_s": {"a": {"300 K": [0.028, 0.28, 2.3, 12], "600 K": [0.018, 0.18, 1.6, 9.8], "900 K": [0.011, 0.11, 1.1, 7.9]}, "c": {"300 K": [0.035, 0.34, 2.7, 11], "600 K": [0.02, 0.2, 1.8, 9.2], "900 K": [0.012, 0.12, 1.1, 7.1]}}, "undoped_seebeck_coefficient_microvolt_per_K": {"900 K": -536}, "undoped_seebeck_coefficient_with_scattering_by_density_of_states_microvolt_per_K": {"900 K": -387}, "undoped_seebeck_coefficient_by_axis_microvolt_per_K": {"a": {"900 K": -502}, "c": {"900 K": -594}}, "undoped_conductivity_over_relaxation_time_1e18_per_ohm_m_s": {"900 K": 0.0012}, "undoped_conductivity_over_relaxation_time_by_axis_1e18_per_ohm_m_s": {"a": {"900 K": 0.0011}, "c": {"900 K": 0.0013}}, "undoped_carriers_of_each_sign_per_cm3": {"900 K": 2.4e+16}, "fermi_level_below_the_valence_band_top_eV": {"300 K": [-0.08, -0.01, 0.08, 0.22], "600 K": [-0.23, -0.11, 0.02, 0.18], "900 K": [-0.43, -0.25, -0.07, 0.13]}, "conductivity_mass_in_electron_masses": {"300 K": [0.93, 0.94, 1.1, 2.4], "600 K": [1.5, 1.5, 1.7, 2.9], "900 K": [2.5, 2.5, 2.6, 3.7]}, "seebeck_mass_in_electron_masses": {"300 K": [0.8, 0.81, 0.91, 2.1], "600 K": [1.2, 1.2, 1.3, 2.1], "900 K": [1.6, 1.6, 1.7, 2.0]}, "highest_power_factor_over_relaxation_time_1e10_W_per_m_K2_s": {"300 K": 4.4, "600 K": 12, "900 K": 17}, "doping_at_that_power_factor_per_cm3": {"300 K": 7e+20, "600 K": 8e+20, "900 K": 9e+20}, "seebeck_coefficient_at_that_power_factor_microvolt_per_K": {"300 K": 68, "600 K": 119, "900 K": 159}, "with_a_coefficient_of_at_least_100_microvolt_per_K": {"highest_power_factor_over_relaxation_time_1e10_W_per_m_K2_s": {"300 K": 3.2}, "doping_at_that_power_factor_per_cm3": {"300 K": 8e+19}, "seebeck_coefficient_at_that_power_factor_microvolt_per_K": {"300 K": 125}}, "gap_of_these_bands_eV": 1.44}, "ground_state": {"method": "r²SCAN", "program": "dft", "energy_above_hull_meV_per_atom": 3, "magnetic_order": "none"}, "notes_on_the_results": {"notes": ["The bands have a gap of 1.44 eV, against a gap of 1.54 eV without spin–orbit coupling.", "Within 0.3 eV of their top, the valence bands have maxima at Γ (one valley) and at the zone-boundary point k = (0.5, 0.5, 0) (3 valleys, in one spin–orbit branch, 0.28 eV lower). Here k is in the reciprocal axes of the conventional cell. Valleys with a barrier of under 15 meV between them count as one. Where the coupling parts the spins, a valley that is named for a point may lie beside it.", "The undoped values hang on the gap, and the coefficient above all on the assumption that electrons and holes have the same relaxation time. At 900 K they hold only for a perfect crystal, since a real one's defects can outnumber so few carriers. At 300 and 600 K the gap is too wide for the sums to give them.", "The highest power factor is sought among the dopings of 10¹⁷ to 10²¹ per cm³ that give the coefficient the carriers' own sign, and leave the Fermi level within 0.5 eV of the gap. At 300 K its coefficient is under 100 μV/K in size, so the carriers' own conduction of heat would leave a poor thermoelectric.", "The remaining notes are on the crystal's structure and ground state.", "Learned potentials relaxed some other structures of this formula and put them higher, and DFT didn't calculate them, so one may still be lower."]}, "run_times": {"this_property": ["r²SCAN+SOC single point with band energies, 3 runs (14 atoms, 54 k-points): from 28 s (bands at 24 k-points) to 64 s (bands at 86 k-points) on 16 vCPUs (AMD EPYC), summing to 2.4 min.", "BoltzTraP2, band interpolation and Boltzmann transport (14 atoms, 26 bands, 158 irreducible k-points): 5 s on 4 vCPUs (Intel Xeon).", "BoltzTraP2, band interpolation and search for valleys (14 atoms, 26 bands, 158 irreducible k-points): 2 s on 4 vCPUs (Intel Xeon).", "Together these used 39 vCPU-minutes."]}}